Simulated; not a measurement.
{"formula": "KAg2BiCl6", "space_group": "R3", "property": "band gap", "method": {"name": "HSE06, without phonons or spin–orbit coupling, but for the values that name the coupling", "program": "dft", "known_error": "In our tests on 56 compounds of Tl, Pb or Bi, HSE06 without spin–orbit coupling missed the measured gap by 0.5 eV on average, and was usually too wide."}, "notes": ["HSE06's band edges were sought on its k-mesh, at points where the ground state's bands lie at or near their edges, and where its own levels pointed to a narrower gap. So a place that symmetry doesn't fix is usually taken from those bands, and is only rough.", "The change that spin–orbit coupling makes to the gap is from HSE06 made self-consistent with it.", "In our tests on 16 gaps under 4 eV, HSE06 with the coupling was 0.2 eV narrower than measured on average, and it can be 1 eV narrower in an ionic crystal.", "Coordinates of k are in the reciprocal axes of the conventional cell."], "structure": {"cell": {"a": 7.091, "c": 18.785}, "sites": [["K", "3a", 0, 0, 0], ["Ag", "3a", 0, 0, 0.1995], ["Ag", "3a", 0, 0, 0.7204], ["Bi", "3a", 0, 0, 0.5203], ["Cl", "9b", 0.0141, 0.3409, 0.7831], ["Cl", "9b", 0.0788, 0.7273, 0.279]], "relaxed_in": "r²SCAN+rVV10", "starting_structure": "a calculated one from the Alexandria database"}, "values": {"band_gap_eV": 3.95, "gap_type": "indirect", "valence_top_at": "zone-boundary point k = (0, 0.5, 1)", "conduction_bottom_at": "zone-boundary point k = (0, 0, 1.5)", "least_direct_gap_eV": 4.01, "least_direct_gap_at": "near k = (0, 0, 0.17)", "band_gap_with_spin_orbit_eV": 2.99, "least_direct_gap_with_spin_orbit_eV": 3.03}, "ground_state": {"method": "r²SCAN+rVV10", "program": "dft", "energy_above_hull_meV_per_atom": 34, "band_gap_eV": 3.0, "band_gap_with_spin_orbit_eV": 2.09, "magnetic_order": "none"}, "run_times": {"this_property": ["HSE06 single point with band energies, 2 runs (10 atoms, bands at 4 k-points): 16 s (16 k-points) and 31 s (25 k-points) on 16 vCPUs.", "HSE06+SOC single point with band energies (10 atoms, 16 k-points, bands at 4 k-points): 3.3 min on 16 vCPUs (Intel Xeon).", "Together these used 66 vCPU-minutes."]}}